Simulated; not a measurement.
{"formula": "Fr2CoSe2", "space_group": "Ibam", "property": "band gap", "method": {"name": "HSE06, without phonons or spin–orbit coupling, but for the values that name the coupling", "program": "dft", "known_error": "In our tests on 44 magnetic insulators of 3d metals, HSE06 missed the measured gap, mostly an edge of absorption, by 0.7 eV on average, and was usually too wide."}, "notes": ["Whether the gap is direct is judged in the zone of the magnetic cell, which is twice as large as the crystal's primitive cell and folds its bands.", "HSE06 can open a false gap in a magnetic chalcogenide, pnictide or intermetallic compound of V, Cr, Fe, Co or Ni that is really a metal, or make a real gap far too wide: in one of our tests three times the measured one.", "Excitations within a partly filled d shell can absorb light far below this gap.", "That is with the moments along c, and is only an estimate, since a magnet's band edges may be other states in the two methods.", "The remaining notes are on the crystal's structure and ground state.", "Nearly all the compounds of Fr from which the hull is built are copies of like elements' compounds, so a missing competing phase is likelier than usual.", "r²SCAN+rVV10 can choose the wrong magnetic order, or give one to a crystal that really has none."], "values": {"band_gap_eV": 2.79, "gap_type": "indirect", "least_direct_gap_eV": 2.94, "band_gap_with_spin_orbit_eV": 2.78}, "structure": {"cell": {"a": 7.489, "b": 14.501, "c": 6.584}, "sites": [["Fr", "8j", 0.1658, 0.3497, 0], ["Co", "4a", 0, 0, 0.25], ["Se", "8j", 0.1673, 0.0911, 0]], "relaxed_in": "r²SCAN+rVV10", "starting_structure": "a guess, made by putting other elements into another crystal's structure, with its cell estimated from like compounds, by learned potentials and a fit to DFT's volumes"}, "ground_state": {"method": "r²SCAN+rVV10", "program": "dft", "energy_above_hull_meV_per_atom": 0, "band_gap_eV": 1.5, "band_gap_with_spin_orbit_eV": 1.49, "magnetic_order": "antiferromagnetic"}, "notes_on_the_results": {"notes": ["The gap with spin–orbit coupling is HSE06's, less the 0.01 eV that the coupling takes from the gap in r²SCAN+rVV10 on this structure."]}, "run_times": {"this_property": ["HSE06 single point with band energies (20 atoms, 8 k-points, bands at 1 k-point, spin-polarised): 44 s on 32 vCPUs (Intel Xeon)."]}}